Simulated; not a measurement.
{"formula": "Na3Al2(PO4)2F3", "space_group": "Cmc2_1", "property": "relaxed structure and formation energy", "method": {"name": "r²SCAN", "program": "dft", "known_error": "On oxides and halides in our tests, it missed measured formation enthalpies by 0.07 eV per atom and volumes by 1% on average. Its competing phases and elements may have used any of our builds. Put on one zero, their energies agreed within 0.13 meV per atom in nine of ten, but about one magnetic run in fifty ended in another state."}, "notes": ["The hull is built from a list of measured and predicted phases of these elements, in the same method. Most of those were relaxed by a learned potential and then loosely by DFT, which in a few left the potential's cell as it was.", "A label such as Na1 counts that element's sites, in the structure's order.", "The relaxed crystal is itself among the listed phases, one from the Materials Project.", "The gap in r²SCAN is typically 20 to 30% too narrow, by our tests."], "values": {"formation_energy_eV_per_atom": -2.943, "energy_above_hull_meV_per_atom": 6, "cohesive_energy_eV_per_atom": 5.31, "band_gap_eV": 5.61, "gap_is_direct": false, "least_direct_gap_eV": 5.63, "density_g_per_cm3": 3.07, "volume_Å3_per_atom": 11.1, "magnetic_order": "none", "dimensions_of_bonding": 3, "is_polar": true, "nearest_neighbours_Å": {"P–O": 1.53, "Al–F": 1.83, "Na–O": 2.34, "Na–F": 2.35}, "neighbours": {"Na1": "4 O (2 at 2.34 and 2 at 2.42 Å) and 3 F (1 at 2.44 and 2 at 2.45 Å)", "Na2": "4 O (2 at 2.37 and 2 at 2.48 Å) and 3 F (2 at 2.42 and 1 at 2.43 Å)", "Na3": "2 F at 2.35 Å and 4 O (2 at 2.37 and 2 at 2.59 Å) [distorted NaF₂O₄ trigonal prism]", "Al": "2 F at 1.83 and 1.86 Å and 4 O (1 at 1.85, 2 at 1.89 and 1 at 1.92 Å) [AlF₂O₄ octahedron, angles 82 to 97°]", "P": "4 O (2 at 1.53 and 2 at 1.54 Å)", "O1 and O3": "1 P at 1.53 Å, 1 Al at 1.85 to 1.89 Å (P–O–Al 135 to 138°) and 1 Na at 2.37 to 2.42 Å", "O2 and O4": "1 P at 1.54 Å, 1 Al at 1.89 to 1.92 Å (P–O–Al 137 to 139°) and 2 Na at 2.34 to 2.59 Å", "F1": "2 Al at 1.86 Å (176° apart) and 2 Na at 2.43 and 2.44 Å", "F2": "1 Al at 1.83 Å and 3 Na (1 at 2.35, 1 at 2.42 and 1 at 2.45 Å)"}, "shortest_distances_of_other_pairs_Å": {"Na–Na": 2.98, "Na–Al": 3.08, "Al–Al": 3.71}, "lowest_mixture_of_other_formulas": [{"formula": "NaAl(PO4)F", "space_group": "C2/c", "share_of_atoms": 0.741, "formation_energy_eV_per_atom": -2.944, "structure_is_from": "the Materials Project"}, {"formula": "Na5Al(PO4)2F2", "space_group": "P-3", "share_of_atoms": 0.167, "formation_energy_eV_per_atom": -2.719, "structure_is_from": "the Materials Project"}, {"formula": "Na3AlF6", "space_group": "P2_1/c", "share_of_atoms": 0.093, "formation_energy_eV_per_atom": -3.403, "structure_is_from": "the Materials Project"}], "energy_above_that_mixture_meV_per_atom": 6}, "structure": {"cell": {"a": 10.373, "b": 8.785, "c": 8.77}, "sites": [["Na", "4a", 0, 0.025, 0], ["Na", "4a", 0, 0.2734, 0.2321], ["Na", "4a", 0, 0.3745, 0.8582], ["Al", "8b", 0.1788, 0.2542, 0.5163], ["P", "8b", 0.2466, -0.0022, 0.7615], ["O", "8b", 0.1604, 0.0953, 0.6595], ["O", "8b", 0.158, 0.1034, 0.3589], ["O", "8b", 0.1611, 0.3987, 0.6684], ["O", "8b", 0.1654, 0.4049, 0.3634], ["F", "4a", 0, 0.2522, 0.5087], ["F", "8b", 0.1451, 0.2451, 0.0177]], "relaxed_in": "r²SCAN", "before_relaxation": {"source": "a calculated one from the Materials Project", "space_group": "Cmc2_1", "cell": {"a": 10.526, "b": 8.877, "c": 8.857}, "sites": [["Na", "4a", 0, 0.0254, 0], ["Na", "4a", 0, 0.2612, 0.2327], ["Na", "4a", 0, 0.3887, 0.8665], ["Al", "8b", 0.18, 0.2539, 0.5153], ["P", "8b", 0.2483, 0.0006, 0.7592], ["O", "8b", 0.1613, 0.0966, 0.6586], ["O", "8b", 0.1613, 0.1005, 0.359], ["O", "8b", 0.1606, 0.4025, 0.665], ["O", "8b", 0.1635, 0.4001, 0.3593], ["F", "4a", 0, 0.2502, 0.5069], ["F", "8b", 0.1446, 0.2434, 0.0153]]}}, "notes_on_the_results": {"notes": ["DFT reaches this structure both by itself and after a learned potential has taken the relaxation's first steps. No distortion of lower symmetry was looked for, except any that an order of spins or orbitals brings, so the crystal may be unstable against one.", "Through its 4 O and 3 F, Na1 shares faces with 1 Na and 2 Al, edges with 2 Na, and corners with 2 Al and 4 P. Through its 4 O and 3 F, Na2 shares faces with 1 Na and 2 Al, edges with 3 Na, and corners with 2 Al and 4 P. Through its 4 O and 2 F, Na3 shares edges with 3 Na and 2 P, and corners with 6 Al. Through its 4 O and 2 F, Al shares faces with 2 Na, and corners with 5 Na, 1 Al (Al–F–Al 176°) and 4 P. Through its 4 O, P shares an edge with 1 Na, and corners with 4 Na and 4 Al.", "The formation energy is relative to bcc Na, fcc Al, black P (measured enthalpies usually start from red P or else from white P, which lies higher), O₂ molecules and F₂ molecules.", "Another structure of this formula, one from the Materials Project in space group Fmm2, lies 6 meV per atom above the crystal.", "No moments survive from a start with parallel spins.", "The band gap is indirect, from the zone-boundary point k = (1, 0, 0) to Γ. The least direct gap lies at Γ. Here k is in the reciprocal axes of the conventional cell."]}, "run_times": {"relaxation_and_ground_state": ["The learned potential PET-MAD, first guess at the structure, which DFT may not use (36 atoms): 12 s on 4 vCPUs (Intel Xeon).", "r²SCAN single point, 3 runs (36 atoms): from 18 s (32 k-points, spin-polarised) to 21 s (108 k-points) on 16 vCPUs (Intel Xeon), summing to 59 s.", "r²SCAN relaxation, 2 runs (36 atoms, 5 steps): 13 s (16 k-points) and 34 s (32 k-points) on 16 vCPUs (Intel Xeon).", "r²SCAN single point with band energies, 2 runs (36 atoms, 32 k-points): 16 s (bands at 15 k-points) and 30 s (bands at 32 k-points) on 16 vCPUs (Intel Xeon).", "Together these used 41 vCPU-minutes."]}}